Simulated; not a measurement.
{"formula": "Ca4PdO6", "space_group": "R-3c", "property": "phonon spectrum", "method": {"name": "harmonic phonons by finite displacements in r²SCAN", "program": "The DFT code for the forces and phonopy 4.13 for the interpolation, with our own scripts for the force constants and sums", "known_error": "In our tests of r²SCAN on insulators without moments, the highest optical frequency at Γ, without any longitudinal shift, was typically 1.3% from the measured one (91 crystals) and the entropy at 298 K 1.2% (62), with nine in ten within about 6 and 4%, but one soft polar mode was 30% too low."}, "notes": ["The force constants are from frozen waves at 4 distinct wavevectors, on a superlattice that is at least 13 Å across.", "The LO–TO splitting is from Born charges and ε∞ found by perturbation theory with r²SCAN.", "The optical frequencies at Γ are without the shift of the longitudinal modes.", "The sums over the modes are given whether or not the crystal survives to each temperature, and leave out anharmonicity and thermal expansion.", "An instability between the calculated wavevectors could be missed, as could a weak one to a uniform strain.", "The Debye temperature is that of a Debye spectrum with the same mean frequency, and can lie far from the usual one, which rests on the sound waves.", "The dispersion's lines are in the reciprocal axes of the conventional cell, and run from Γ up to the wave that doubles the primitive cell. A point with * is interpolated, which is least sure for the lowest branches, and can make a real mode imaginary. At ζ = 0 the longitudinal modes have their shift for that direction.", "Wavevectors q are in the reciprocal axes of the conventional cell.", "The remaining notes are on the crystal's structure and ground state.", "In our tests on compounds of Rh, Ir, Pd, Pt or Au with oxygen or a halogen, the gap in r²SCAN was typically 30 to 50% narrower than HSE06's, which may itself be too wide."], "values": {"has_imaginary_modes": false, "highest_frequency_cm-1": 637, "optical_frequencies_at_gamma_cm-1": [114, 114, 146, 146, 152, 153, 160, 160, 167, 167, 169, 182, 185, 185, 191, 192, 218, 220, 222, 222, 240, 244, 244, 256, 256, 265, 265, 265, 290, 290, 315, 318, 318, 321, 325, 325, 326, 348, 348, 367, 367, 377, 377, 390, 390, 412, 423, 423, 424, 449, 485, 499, 508, 508, 543, 556, 556, 559, 559, 575, 575, 586, 600], "highest_longitudinal_frequency_at_gamma_cm-1": 637, "frequencies_at_zone_boundary_cm-1": {"q = (1/2, 0, 1/2)": [77, 77, 95, 95, 146, 146, 150, 150, 160, 160, 165, 165, 173, 173, 174, 174, 192, 192, 199, 199, 216, 216, 231, 231, 243, 243, 253, 253, 270, 270, 282, 282, 300, 300, 308, 308, 328, 328, 334, 334, 344, 344, 374, 374, 385, 385, 396, 396, 410, 410, 433, 433, 464, 464, 519, 519, 541, 541, 551, 551, 568, 568, 593, 593, 616, 616], "q = (0, 1/2, 1)": [92, 101, 121, 122, 131, 135, 138, 150, 153, 154, 157, 161, 176, 185, 189, 192, 196, 199, 204, 207, 223, 225, 226, 233, 239, 241, 242, 247, 254, 256, 266, 285, 286, 298, 307, 312, 318, 331, 340, 346, 352, 359, 361, 368, 380, 390, 391, 405, 407, 409, 424, 456, 458, 461, 515, 522, 532, 548, 556, 572, 572, 573, 588, 597, 610, 628], "q = (0, 0, 3/2)": [113, 113, 139, 139, 139, 139, 158, 158, 160, 160, 160, 160, 177, 177, 178, 178, 178, 178, 219, 219, 219, 219, 224, 224, 229, 229, 229, 229, 271, 271, 281, 281, 281, 281, 317, 317, 332, 332, 349, 349, 349, 349, 372, 372, 372, 372, 403, 403, 403, 403, 425, 425, 457, 457, 532, 532, 532, 532, 584, 584, 592, 592, 601, 601, 601, 601]}, "dispersion_cm-1": {"(ζ, 0, 0)": {"ζ = 0": [0, 0, 0, 114, 114, 146, 152, 153, 156, 160, 165, 167, 167, 169, 182, 185, 191, 192, 200, 218, 220, 222, 222, 240, 244, 256, 256, 263, 265, 265, 290, 290, 306, 315, 318, 318, 321, 325, 326, 334, 348, 352, 367, 367, 377, 377, 390, 390, 412, 423, 424, 430, 449, 485, 499, 508, 536, 543, 556, 556, 559, 575, 575, 586, 600, 637], "ζ = 3/4*": [100, 105, 110, 113, 132, 138, 144, 147, 150, 154, 155, 170, 172, 181, 183, 186, 192, 199, 207, 211, 217, 225, 229, 238, 238, 241, 245, 250, 252, 261, 268, 281, 292, 302, 306, 313, 332, 334, 336, 340, 349, 353, 369, 373, 376, 388, 392, 397, 407, 410, 423, 451, 458, 459, 517, 519, 534, 542, 561, 565, 585, 587, 589, 596, 604, 621], "ζ = 3/2": [92, 101, 121, 122, 131, 135, 138, 150, 153, 154, 157, 161, 176, 185, 189, 192, 196, 199, 204, 207, 223, 225, 226, 233, 239, 241, 242, 247, 254, 256, 266, 285, 286, 298, 307, 312, 318, 331, 340, 346, 352, 359, 361, 368, 380, 390, 391, 405, 407, 409, 424, 456, 458, 461, 515, 522, 532, 548, 556, 572, 572, 573, 588, 597, 610, 628]}, "(ζ, ζ, 0)": {"ζ = 0": [0, 0, 0, 114, 114, 146, 152, 153, 156, 160, 165, 167, 167, 169, 182, 185, 191, 192, 200, 218, 220, 222, 222, 240, 244, 256, 256, 263, 265, 265, 290, 290, 306, 315, 318, 318, 321, 325, 326, 334, 348, 352, 367, 367, 377, 377, 390, 390, 412, 423, 424, 430, 449, 485, 499, 508, 536, 543, 556, 556, 559, 575, 575, 586, 600, 637], "ζ = 1/3*": [71, 89, 106, 125, 131, 137, 139, 150, 157, 158, 163, 163, 169, 175, 179, 191, 196, 202, 206, 206, 227, 227, 227, 229, 235, 242, 247, 252, 259, 265, 266, 286, 298, 303, 304, 311, 323, 331, 333, 337, 354, 356, 360, 375, 382, 385, 388, 399, 409, 412, 421, 449, 460, 468, 513, 525, 530, 546, 550, 561, 569, 580, 588, 599, 602, 630], "ζ = 1/2": [92, 101, 121, 122, 131, 135, 138, 150, 153, 154, 157, 161, 176, 185, 189, 192, 196, 199, 204, 207, 223, 225, 226, 233, 239, 241, 242, 247, 254, 256, 266, 285, 286, 298, 307, 312, 318, 331, 340, 346, 352, 359, 361, 368, 380, 390, 391, 405, 407, 409, 424, 456, 458, 461, 515, 522, 532, 548, 556, 572, 572, 573, 588, 597, 610, 628]}, "(0, 0, ζ)": {"ζ = 0": [0, 0, 0, 114, 114, 146, 146, 152, 153, 160, 160, 167, 167, 176, 185, 185, 191, 192, 207, 218, 220, 222, 222, 240, 244, 244, 256, 256, 265, 265, 265, 290, 290, 315, 318, 318, 325, 325, 326, 342, 348, 348, 367, 367, 377, 377, 390, 390, 423, 423, 424, 449, 458, 485, 508, 508, 543, 556, 556, 559, 559, 575, 575, 586, 600, 628], "ζ = 3/4*": [86, 86, 125, 125, 125, 130, 141, 145, 145, 155, 158, 158, 173, 178, 178, 182, 182, 196, 207, 222, 222, 224, 224, 229, 240, 246, 246, 260, 260, 273, 275, 275, 280, 309, 310, 310, 323, 336, 336, 350, 350, 356, 371, 371, 378, 378, 393, 393, 413, 413, 421, 450, 458, 463, 512, 512, 541, 541, 551, 571, 571, 592, 593, 601, 601, 610], "ζ = 3/2": [113, 113, 139, 139, 139, 139, 158, 158, 160, 160, 160, 160, 177, 177, 178, 178, 178, 178, 219, 219, 219, 219, 224, 224, 229, 229, 229, 229, 271, 271, 281, 281, 281, 281, 317, 317, 332, 332, 349, 349, 349, 349, 372, 372, 372, 372, 403, 403, 403, 403, 425, 425, 457, 457, 532, 532, 532, 532, 584, 584, 592, 592, 601, 601, 601, 601]}}, "density_of_states": {"bin_width_cm-1": 40, "percent_of_modes": [0, 1, 4, 10, 12, 11, 9, 8, 9, 9, 5, 4, 2, 6, 7, 3]}, "mean_frequency_cm-1": 319, "mean_frequency_by_element_cm-1": {"Ca": 221, "Pd": 270, "O": 392}, "debye_temperature_of_the_mean_frequency_K": 611, "widest_gap_cm-1": 14, "branch_groups": [{"branches": 54, "range_cm-1": [0, 485], "kinetic_energy_percent": {"O": 47, "Ca": 44}}, {"branches": 12, "range_cm-1": [499, 637], "kinetic_energy_percent": {"O": 88}}], "zero_point_energy_meV_per_atom": 59.2, "vibrational_free_energy_meV_per_atom": {"50 K": 59, "100 K": 58, "200 K": 49, "298 K": 32, "600 K": -56, "1000 K": -231}, "vibrational_entropy_J_per_K_mol_atoms": {"50 K": 0.8, "100 K": 4.1, "200 K": 12.7, "298 K": 20.0, "600 K": 35.5, "1000 K": 47.8}, "isochoric_heat_capacity_J_per_K_mol_atoms": {"50 K": 2.2, "100 K": 8.1, "200 K": 16.4, "298 K": 20.2, "600 K": 23.5, "1000 K": 24.4}, "isochoric_specific_heat_at_298_K_J_per_g_K": 0.611, "mean_on_site_force_constant_N_per_m": {"Ca": 132, "Pd": 624, "O": 164}, "rms_displacement_along_one_axis_at_298_K_Å": {"Ca": 0.08, "Pd": 0.056, "O": 0.085}, "rms_displacement_along_one_axis_at_0_K_Å": {"Ca": 0.047, "Pd": 0.029, "O": 0.058}, "rms_displacement_by_axis_at_298_K_Å": {"Ca": {"c": 0.076, "perpendicular to c": 0.082}, "Pd": {"c": 0.053, "perpendicular to c": 0.057}, "O": {"c": 0.077, "perpendicular to c": 0.088}}}, "structure": {"cell": {"a": 9.28, "c": 11.182}, "sites": [["Ca", "6a", 0, 0, 0.25], ["Ca", "18e", 0.3662, 0, 0.25], ["Pd", "6b", 0, 0, 0], ["O", "36f", 0.0331, 0.1917, 0.3957]], "relaxed_in": "r²SCAN", "starting_structure": "a calculated one from the Materials Project"}, "ground_state": {"method": "r²SCAN", "program": "dft", "energy_above_hull_meV_per_atom": 0, "magnetic_order": "none"}, "notes_on_the_results": {"notes": ["The zone's boundary is listed only where a wave doubles the cell. The softest mode there has 50% of its kinetic energy on Ca, 29% on O and 21% on Pd, and moves the atoms mostly perpendicular to c. Ca moves furthest."]}, "run_times": {"this_property": ["r²SCAN single point (22 atoms, 128 k-points): 18 s on 4 vCPUs (AMD EPYC).", "r²SCAN single point, 56 runs: from 14 s (22 atoms, 128 k-points) to 56 s (44 atoms, 4×4×4 k-mesh) on 16 vCPUs (AMD EPYC), summing to 38 min.", "r²SCAN DFPT permittivity and Born charges with their ground state (22 atoms, 54 k-points, further k-points of its own for the field's response): 17 s on 16 vCPUs (AMD EPYC).", "phonopy, phonon spectrum and thermal properties from given force constants (22 atoms): 4 s on 4 vCPUs (AMD EPYC).", "phonopy, phonon density of states from given force constants (22 atoms): 3 s on 4 vCPUs (AMD EPYC).", "phonopy, phonon dispersion from given force constants (22 atoms): 2 s on 4 vCPUs (AMD EPYC).", "Together these used 10 vCPU-hours."]}}